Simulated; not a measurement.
{"property": "how strain changes a point defect's energies", "host": "fluorite-type NiSi2", "formula": "NiSi2", "defect": "Ag on a site of Ni", "symbol": "Ag_Ni", "method": "Plane-wave PAW DFT, in a supercell of 96 sites with 6×6×6 k-points, Methfessel–Paxton smearing of 0.2 eV and the defect's own symmetry, at 0 K and without vibrations, dispersion or spin–orbit coupling. It started on that site and was rattled and relaxed, and no other site was searched. PBEsol relaxed the atoms to 0.005 eV/Å without strain, and to 0.01 at each strain of the series. r²SCAN and RPBE each moved the atoms again, without strain. Each method has its own lattice and elastic constants, and its cutoff's middle is 390 eV in PBEsol, 570 eV in r²SCAN and 390 eV in RPBE. Each relaxed cell was searched for lower electronic states of that symmetry. A strained one starts from the unstrained structure and magnetic order, so another form may come lower under strain. Dipoles come from the stress less the perfect supercell's, averaged over the defect's own symmetry.", "known_error": "On about 4×4×4 k-points the main method (PBEsol, or RPBE in Fe, Co and Ni) missed 63 measured volumes of solutes and vacancies in elemental metals by just over 25% of their mean size on average, with every clear sign right, which narrowly fails a mark that was set beforehand. It was worst in iron and for both vacancies that were checked, whose contractions came out about twice the measured ones. No compound was checked. The series' departures from straight lines depend on the k-mesh, and are unsure.", "definitions": "Strain and stress are positive in tension. The conventional cell's a lies along x and its b in the plane of x and y, and tensors are listed as xx, yy, zz, yz, xz and xy. The elastic dipole is minus the formation energy's slope in the strain, with the atoms' chemical potentials fixed. The relaxation volume is that energy's slope in the pressure, where 1 Å³ is 6.24 meV/GPa. It's the crystal's change of volume at a fixed number of sites. An atom's listed neighbours are only its nearest, and may leave out bonds that are over about a tenth longer. Under biaxial strain the crystal is a film on the named plane with a free face, and under uniaxial stress a bar along the named direction with free sides, both by linear elasticity.", "notes": [], "host_crystal": {"space_group": "Fm-3m", "a_b_c_Å": {"PBEsol": [5.39, 5.39, 5.39], "r²SCAN": [5.386, 5.386, 5.386], "RPBE": [5.479, 5.479, 5.479]}, "volume_per_atom_Å3": {"PBEsol": 13.05, "r²SCAN": 13.02, "RPBE": 13.7}, "bulk_modulus_GPa": {"PBEsol": 160, "r²SCAN": 162, "RPBE": 138}, "elastic_constants_in_PBEsol_GPa": {"C11": 198, "C12": 141, "C44": 81}}, "structure_in_PBEsol": {"point_group_within_0.04_Å": "m-3m", "in_words": "One Ag has 8 Si at 2.49 Å, and lies on a site of Ni, which in the perfect crystal has 8 neighbours at a mean 2.33 Å.", "nearest_atoms_Å": ["Ag 0.00 0.00 0.00", "Si 1.44 1.44 1.44", "Si -1.44 1.44 -1.44", "Si -1.44 -1.44 1.44", "Si -1.44 -1.44 -1.44", "Si 1.44 1.44 -1.44", "Si 1.44 -1.44 1.44", "Si 1.44 -1.44 -1.44", "Si -1.44 1.44 1.44"]}, "Bader_charges_and_volumes_in_PBEsol": "Ag -0.94 e and 18.1 Å³; the perfect host's Ni -0.98 e and 13.4 Å³; the perfect host's Si +0.49 e and 12.9 Å³", "elastic_dipole_eV": {"PBEsol": [14.3, 14.3, 14.3, 0.0, 0.0, 0.0], "r²SCAN": [15.7, 15.7, 15.7, 0.0, 0.0, 0.0], "RPBE": [13.6, 13.6, 13.6, 0.0, 0.0, 0.0]}, "relaxation_volume_Å3": {"PBEsol": 14.3, "r²SCAN": 15.5, "RPBE": 15.8}, "slopes_of_the_formation_energy": {"meV_per_%_of_biaxial_strain": {"(0 0 1)": {"PBEsol": -82, "r²SCAN": -96, "RPBE": -79}}, "meV_per_%_of_strain_under_uniaxial_stress": {"[1 0 0]": {"PBEsol": -24, "r²SCAN": -28, "RPBE": -23}}}, "agreement_of_the_methods": "Each of the defect's volumes and slopes has 3 methods. Of the 3 that aren't close to zero, they agree on every sign, and their range is a median 18% of the largest size.", "series_in_PBEsol": {"hydrostatic_pressure": {"volume_change_%": [-1.5, 0.0, 1.5], "pressure_GPa": [2.49, 0.0, -2.32], "defect": {"change_in_formation_energy_meV": [219, 0, -212], "mean_distance_from_Ag_to_its_8_nearest_Si_Å": [2.479, 2.491, 2.505]}}, "biaxial_strain_on_(0 0 1)": {"strain_%": [-2.0, -1.0, 0.0, 1.0, 2.0], "stress_GPa": [-3.0, -1.44, 0.0, 1.37, 2.76], "volume_change_per_unit_strain": 0.57, "defect": {"change_in_formation_energy_meV": [125, 69, 0, -96, -212], "mean_distance_from_Ag_to_its_8_nearest_Si_Å": [2.481, 2.486, 2.491, 2.497, 2.503]}}, "uniaxial_stress_along_[1 0 0]": {"strain_%": [-1.0, 0.0, 1.0], "stress_GPa": [-0.8, 0.0, 0.81], "volume_change_per_unit_strain": 0.17, "defect": {"change_in_formation_energy_meV": [19, 0, -29], "mean_distance_from_Ag_to_its_8_nearest_Si_Å": [2.49, 2.491, 2.493]}}}, "run_times": ["PBEsol relaxation, in the DFT code (96 atoms): 35 s on 16 vCPUs (AMD EPYC).", "PBEsol relaxation and search for lower states of the perfect supercell, in the DFT code (96 atoms): 55 s on 16 vCPUs (AMD EPYC).", "PBEsol relaxation and search for lower states, in the DFT code (96 atoms): 343 s on 16 vCPUs (Intel Xeon).", "PBEsol relaxations and searches for lower states under strain of the perfect supercell, in the DFT code, 3 runs (96 atoms): 97 to 246 s each on 16 vCPUs (AMD EPYC).", "PBEsol relaxations and searches for lower states under strain, in the DFT code, 3 runs (96 atoms): 158 to 508 s each on 16 vCPUs (AMD EPYC, Intel Xeon).", "r²SCAN relaxation and search for lower states of the perfect supercell, in the DFT code (96 atoms): 91 s on 16 vCPUs (AMD EPYC).", "r²SCAN relaxation and search for lower states, in the DFT code (96 atoms): 134 s on 16 vCPUs (AMD EPYC).", "RPBE relaxation and search for lower states of the perfect supercell, in the DFT code (96 atoms): 55 s on 16 vCPUs (AMD EPYC).", "RPBE relaxation and search for lower states, in the DFT code (96 atoms): 215 s on 16 vCPUs (Intel Xeon)."]}